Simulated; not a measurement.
{"subject": "A step of wet etching: the Si–C bond of Si(CH₂SiH₃)₂F–CH₂SiH₃, attacked in water by H₃O⁺ (hydrolysis), with 3 further water molecules", "context": "The cluster is a free molecule that stands for one site of SiC or SiCO, with no lattice to hold it. The etchant is met in acid baths. Clusters and etchants are crossed systematically, so this needn't be a workable etch, and one step's rate isn't a film's etch rate.", "cluster_smiles": "F[Si:1](C[SiH3])(C[SiH3])[CH2:2][SiH3]", "etchant_smiles": "[OH3+:3]", "numbered_atoms": "1 is the centre, 2 leaves it, and 3 or an atom like it attacks. Protons on N, O, S and halogens are free to move, so the names are of the starting forms.", "total_charge": 1, "method": {"search": "A learned potential (OrbMol-v2), with a correction for the solvent that we fitted to DFT, searched at random for the complexes, intermediates and saddles, with protons passing directly or by way of the other molecules. It kept only paths on which the named etchant breaks the named bond, though a water may bind the centre too, and which leave the cluster's other bonds whole. So an attack by another of the molecules, on another bond or on a capping group may be faster. Most of that search ran on a quicker network that we taught to copy the potential, which then refined the lowest. All structures are closed shells, so no path by way of radicals, or of the solid's own electrons and holes, was searched.", "structures_and_vibrations": "B3LYP-D4 in PySCF, in a C-PCM continuum of water with SMD's radii (but at least 2 Å for metals), then converged the lowest candidates, followed each saddle downhill to both its ends by relaxations in short steps, and gave the vibrations, by differences of its forces. Its basis is def2-SVP on H to F, and def2-TZVP on heavier atoms without the main groups' f functions, with diffuse functions on N, chalcogens and halogens. Every structure, vibration and energy here is from DFT or beyond. ", "energies": "Final energies are single points by PySCF, in the def2-TZVPD basis with density fitting, in SMD's continuum of water at 25 °C, with SMD18's radii for Br and I and at least 2 Å for each metal. Elements past Kr have def2's scalar-relativistic core potentials, and there is no other relativity, no spin–orbit coupling and no counterpoise correction. The second continuum is C-PCM, with 1.2 times the van der Waals radii (1.32 Å for H, and at least 2.4 Å for metals) and no surface tensions. The values in a vacuum are on the same structures. There most ions with two or more negative charges don't bind their last electrons, which only the basis holds in. CCSD(T) is a composite estimate of its basis limit in a vacuum, with ωB97M-V's solvation energy added: Hartree–Fock in quadruple zeta, MP2's correlation extrapolated from triple and quadruple zeta (both by PySCF), and Psi4's DLPNO-CCSD(T) less its local MP2 in triple zeta, with its normal cut-offs, but for a tight one on pairs and looser ones on triples. The bases are jun-cc-pV(n+d)Z for H, B to F and Al to Cl, cc-pwCVnZ for the d block, and aug-cc-pwCVnZ less its highest diffuse shell for the heavier p block, with core potentials from Cu on. The d block's outer cores and the heavier p block's d shells are correlated, and other cores are frozen. On 14 small reactions of ours, the local approximation was 0.014 eV (0.6% of their mean size) from canonical CCSD(T) on average, and at most 0.04 eV (3%), and bound every complex a little too weakly.", "charges_and_bond_orders": "Charges, Wiberg's bond orders (both in intrinsic atomic orbitals) and frontier levels are ωB97M-V's in SMD. Atoms are numbered by their lines in that point's own structure, and angles are in degrees.", "free_energies": "A free energy adds to each method's energy the zero-point and thermal terms of a rigid rotor and harmonic oscillator, with Grimme's free-rotor entropy for soft modes, at 1 mol/L. Each state is the lowest arrangement that was found for it, with no symmetry number or entropy of conformers, so values are for one bond. Changes of conformer and of hydrogen bonds, the moves of protons away from an intermediate's centre or within the reactants' and products' complexes, and a metal's uptake of water are all taken to be fast.", "barriers_and_rates": "The barrier is the largest rise in free energy along the path, from the separate reactants, their complex, or any intermediate that is reached before that rise's top. B3LYP-D4, with estimated thermal terms, judges which minima off the path are so reached. But where such a minimum seemed deep enough to raise the barrier, and its way in lay within about 30 kJ/mol of that top, ωB97M-V at 25 °C settles it for all methods. Every method's barrier is along the path that is lowest by ωB97M-V, which needn't be its own lowest. Rates are Eyring's, with no tunnelling or recrossing. The continuum is that of pure water at 25 °C at every temperature, which is a rough stand-in for a hot or concentrated bath, and its own entropy is counted in the energy. Bringing molecules together costs a gas's entropy here, so a barrier from the separate reactants probably grows too fast with temperature, by roughly 15 kJ/mol in 100 K, and these rates give no reliable activation energy."}, "known_errors": "These calculations missed their check against measurements, in every method. On 31 measured rates of molecules in water, ωB97M-V's barriers are 13 kJ/mol (17%) off on average, which is over a hundredfold in rate. It orders 49 of 53 clearly different pairs of molecules' rates rightly, but its differences are about as far off as the measured ones are large. Against 19 etch rates of Si, Ge and their compounds, each taken as one site's barrier, it's 27 kJ/mol (30%) off, and orders only 16 of 21 clear pairs rightly, so it doesn't predict selectivities. Its 22 activation energies are 30 kJ/mol (51%) too low on average. No molecule tested an oxidation, fluoride's attack on Si, or any bond of Si or Ge but Si–O, and nothing tested HfO₂, ZrO₂, a low-k film or any III–V compound but AlN. H₃O⁺ has to stay beside the bond, and one of its own few waters attacks, so its barrier is probably higher than in a bath. Water's own path also runs in such a bath, so a barrier above water's doesn't mean that this etchant slows the step. In our own tests, three new searches in place of the one, with an earlier and less thorough way of following them up, moved 102 barriers by 4 kJ/mol (6%) on average, 13 of them by over 10, and by at most 26. Converging and vibrating the structures again in a triple-zeta basis on every atom moved 21 smaller cases' barriers by 1.2 kJ/mol (1.4%) on average, and by at most 4. The forces leave out the grid's response. Adding it, on a finer grid, moved 34 structures' free energies by 0.3 kJ/mol on average (0.4% of a typical barrier), and by at most 3.", "separate_reactants": {"about": "The zero of every level is the cluster alone at 1 mol/L, and the etchant together with its waters at 1 mol/L, each in the continuum.", "cluster": {"centre": "Si2", "centre's_charge": 1.64, "centre's_neighbours": [{"atoms": "Si2–C7", "group": "CH₂(Si), which leaves", "length_ang": 1.859, "bond_order": 0.81, "charge": -1.11}, {"atoms": "Si2–F1", "group": "F", "length_ang": 1.647, "bond_order": 0.61, "charge": -0.59, "hydrogen_bonds_accepted": 0, "angle_from_the_leaving_atom": 106}, {"atoms": "Si2–C3", "group": "CH₂(Si)", "length_ang": 1.858, "bond_order": 0.82, "charge": -1.11, "angle_from_the_leaving_atom": 112}, {"atoms": "Si2–C5", "group": "CH₂(Si)", "length_ang": 1.857, "bond_order": 0.82, "charge": -1.1, "angle_from_the_leaving_atom": 113}], "highest_filled_eV": -10.374, "lowest_empty_eV": 1.024}, "etchant_with_its_waters": {"molecules": "H₃O⁺ + 3 H₂O", "highest_filled_eV": -12.24, "imaginary_modes_counted_as_real_per_cm": ["30i"]}}, "mechanism": "direct: no adduct of the new group was found to lie on the path", "lowest_path_found": [{"point": "the reactants' complex", "molecules": "Si₄C₃H₁₅F + H₃O⁺ + 3 H₂O", "free_energy_at_25_C_kJ_per_mol": {"ωB97M-V": 43.2, "PBE0-D3(BJ)": 38.2, "r²SCAN-D4": 39.9, "LC-ωPBE-D3(BJ)": 43.8, "ωB97M-V in C-PCM": 51.1}, "energy_without_thermal_terms_by_ωB97M-V_kJ_per_mol": -26.9, "centre": "Si2", "centre's_charge": 1.63, "centre's_neighbours": [{"atoms": "Si2–C7", "group": "CH₂(Si), which leaves", "length_ang": 1.854, "bond_order": 0.83, "charge": -1.1}, {"atoms": "Si2–F1", "group": "F", "length_ang": 1.668, "bond_order": 0.57, "charge": -0.56, "hydrogen_bonds_accepted": 1, "angle_from_the_leaving_atom": 105}, {"atoms": "Si2–C3", "group": "CH₂(Si)", "length_ang": 1.853, "bond_order": 0.83, "charge": -1.1, "angle_from_the_leaving_atom": 113}, {"atoms": "Si2–C5", "group": "CH₂(Si)", "length_ang": 1.854, "bond_order": 0.84, "charge": -1.1, "angle_from_the_leaving_atom": 114}]}, {"point": "saddle 1", "what": "Between the two ends of its descents, H33 moves from O11 to C7 and H34 moves from O9 to O11.", "unstable_mode_per_cm": "1081i", "that_mode_mostly_changes": ["O11–H33", "C7–H33"], "free_energy_at_25_C_kJ_per_mol": {"ωB97M-V": 171.0, "PBE0-D3(BJ)": 163.9, "r²SCAN-D4": 158.7, "LC-ωPBE-D3(BJ)": 171.1, "ωB97M-V in C-PCM": 175.1}, "energy_without_thermal_terms_by_ωB97M-V_kJ_per_mol": 113.1, "centre": "Si2", "centre's_charge": 1.7, "centre's_neighbours": [{"atoms": "Si2–C7", "group": "CH₃(Si), which leaves", "length_ang": 1.94, "bond_order": 0.59, "charge": -1.09}, {"atoms": "Si2–F1", "group": "F", "length_ang": 1.628, "bond_order": 0.64, "charge": -0.57, "hydrogen_bonds_accepted": 0, "angle_from_the_leaving_atom": 101}, {"atoms": "Si2–C3", "group": "CH₂(Si)", "length_ang": 1.841, "bond_order": 0.85, "charge": -1.1, "angle_from_the_leaving_atom": 109}, {"atoms": "Si2–C5", "group": "CH₂(Si)", "length_ang": 1.84, "bond_order": 0.85, "charge": -1.11, "angle_from_the_leaving_atom": 113}], "other_changing_bonds": [{"atoms": "C7–H33", "length_ang": 1.319, "bond_order": 0.47}, {"atoms": "O11–H33", "length_ang": 1.347, "bond_order": 0.3}]}, {"point": "intermediate 1", "what": "an intermediate with the bond whole", "molecules": "Si₄C₃H₁₆F⁺ + 4 H₂O", "free_energy_at_25_C_kJ_per_mol": {"ωB97M-V": 159.8, "PBE0-D3(BJ)": 158.7, "r²SCAN-D4": 155.7, "LC-ωPBE-D3(BJ)": 164.7, "ωB97M-V in C-PCM": 163.4}, "energy_without_thermal_terms_by_ωB97M-V_kJ_per_mol": 96.7, "centre": "Si2", "centre's_charge": 1.74, "centre's_neighbours": [{"atoms": "Si2–C7", "group": "CH₃(Si), which leaves", "length_ang": 2.008, "bond_order": 0.47, "charge": -1.01}, {"atoms": "Si2–F1", "group": "F", "length_ang": 1.617, "bond_order": 0.66, "charge": -0.56, "hydrogen_bonds_accepted": 0, "angle_from_the_leaving_atom": 101}, {"atoms": "Si2–C3", "group": "CH₂(Si)", "length_ang": 1.83, "bond_order": 0.87, "charge": -1.11, "angle_from_the_leaving_atom": 109}, {"atoms": "Si2–C5", "group": "CH₂(Si)", "length_ang": 1.832, "bond_order": 0.88, "charge": -1.11, "angle_from_the_leaving_atom": 107}]}, {"point": "held point 1", "what": "No lower saddle was found for this part, in which Si2–O10 forms, Si2–C7 breaks and H32 moves from O10 to O11. In its place this is the structure relaxed with Si2–O10 held apart, from which DFT falls to the bonded side when it's let go.", "force_left_on_that_bond_eV_per_ang": 0.03, "free_energy_at_25_C_kJ_per_mol": {"ωB97M-V": 164.6, "PBE0-D3(BJ)": 167.5, "r²SCAN-D4": 162.3, "LC-ωPBE-D3(BJ)": 170.6, "ωB97M-V in C-PCM": 163.9}, "energy_without_thermal_terms_by_ωB97M-V_kJ_per_mol": 107.4, "centre": "Si2", "centre's_charge": 1.72, "centre's_neighbours": [{"atoms": "Si2–C7", "group": "CH₃(Si), which leaves", "length_ang": 2.006, "bond_order": 0.48, "charge": -1.01}, {"atoms": "Si2–F1", "group": "F", "length_ang": 1.616, "bond_order": 0.66, "charge": -0.56, "hydrogen_bonds_accepted": 0, "angle_from_the_leaving_atom": 100}, {"atoms": "Si2–C3", "group": "CH₂(Si)", "length_ang": 1.836, "bond_order": 0.87, "charge": -1.11, "angle_from_the_leaving_atom": 106}, {"atoms": "Si2–C5", "group": "CH₂(Si)", "length_ang": 1.831, "bond_order": 0.88, "charge": -1.1, "angle_from_the_leaving_atom": 109}, {"atoms": "Si2–O10", "group": "OH₂", "length_ang": 3.369, "bond_order": 0, "charge": -0.76, "hydrogen_bonds_accepted": 1, "angle_from_the_leaving_atom": 165}]}, {"point": "the products' complex", "molecules": "Si₃C₂H₁₁OF + SiCH₆ + H₃O⁺ + 2 H₂O", "energy_without_thermal_terms_by_ωB97M-V_kJ_per_mol": -107.7, "centre": "Si2", "centre's_charge": 1.78, "centre's_neighbours": [{"atoms": "Si2–C7", "group": "CH₃(Si), which leaves", "length_ang": 4.941, "bond_order": 0, "charge": -0.88}, {"atoms": "Si2–F1", "group": "F", "length_ang": 1.634, "bond_order": 0.62, "charge": -0.59, "hydrogen_bonds_accepted": 0}, {"atoms": "Si2–C3", "group": "CH₂(Si)", "length_ang": 1.846, "bond_order": 0.82, "charge": -1.12}, {"atoms": "Si2–C5", "group": "CH₂(Si)", "length_ang": 1.842, "bond_order": 0.82, "charge": -1.12}, {"atoms": "Si2–O9", "group": "OH", "length_ang": 1.652, "bond_order": 0.74, "charge": -0.86, "hydrogen_bonds_accepted": 1}]}], "barrier": {"range_over_the_methods_kJ_per_mol": 12.8, "that_range_as_percent_of_ωB97M-V's_barrier": 7, "by_ωB97M-V_it_runs": "from the separate reactants to saddle 1", "its_parts_by_ωB97M-V_kJ_per_mol": {"energy_in_a_vacuum": 76.8, "the_continuum": 36.3, "zero_point_energy": 0.7, "thermal_enthalpy": -1.8, "minus_T_times_entropy": 58.9}, "the_same_rise_by_the_structures'_B3LYP-D4_kJ_per_mol": 175.5}, "rates": [{"celsius": 25, "barrier_by_ωB97M-V_kJ_per_mol": 171.0, "log10_of_the_rate_per_second_with_1_mol_per_L_of_etchant": {"ωB97M-V": -17.2, "PBE0-D3(BJ)": -16.6, "r²SCAN-D4": -15.6, "LC-ωPBE-D3(BJ)": -17.2, "ωB97M-V in C-PCM": -17.9}, "log10_of_the_dilute_rate_constant_from_the_separate_reactants_by_ωB97M-V_L_per_mol_s": -17.2}, {"celsius": 80, "barrier_by_ωB97M-V_kJ_per_mol": 181.5, "log10_of_the_rate_per_second_with_1_mol_per_L_of_etchant": {"ωB97M-V": -14.0, "PBE0-D3(BJ)": -13.3, "r²SCAN-D4": -12.5, "LC-ωPBE-D3(BJ)": -14.0, "ωB97M-V in C-PCM": -14.6}}, {"celsius": 160, "barrier_by_ωB97M-V_kJ_per_mol": 196.5, "log10_of_the_rate_per_second_with_1_mol_per_L_of_etchant": {"ωB97M-V": -10.7, "PBE0-D3(BJ)": -10.0, "r²SCAN-D4": -9.4, "LC-ωPBE-D3(BJ)": -10.8, "ωB97M-V in C-PCM": -11.2}}], "net_reaction": {"about": "That bond's reaction with the neutral reagent, between separate molecules in the continuum with no explicit water, each at 1 mol/L but for water, which is pure. Against eight measured equilibria, ωB97M-V's net reactions are 28 kJ/mol (109%) too favourable for the four in which HF replaces a borate's OH, and 6 (47%) off on average for the rest.", "smiles": "F[Si](C[SiH3])(C[SiH3])C[SiH3] + O >> C[SiH3] + O[Si](F)(C[SiH3])C[SiH3]", "free_energy_at_25_C_kJ_per_mol": {"ωB97M-V": -97.0, "PBE0-D3(BJ)": -89.0, "r²SCAN-D4": -101.2, "LC-ωPBE-D3(BJ)": -87.9, "CCSD(T)": -96.1, "ωB97M-V in C-PCM": -104.1}, "energy_without_thermal_terms_by_ωB97M-V_kJ_per_mol": -81.1}, "starts_in_the_search": 9837, "series": ["SiF–CH₂SiH₃, with F or CH₂SiH₃ on the centre, in which what changes is the number of CH₂SiH₃ groups on the centre", "Si(CH₂SiH₃)₂F–CH₂SiH₃ with each etchant"], "structures_ang": {"the separate cluster": ["F 1.048 1.313 -1.482", "Si 0.107 0.402 -0.483", "C -1.182 1.544 0.215", "Si -0.595 3.131 1.016", "C -0.642 -0.932 -1.536", "Si -1.724 -2.186 -0.661", "C 1.240 -0.271 0.827", "Si 2.597 -1.440 0.284", "H -1.891 1.805 -0.592", "H -1.756 0.974 0.968", "H -1.744 3.900 1.565", "H 0.107 3.996 0.033", "H 0.343 2.848 2.134", "H 0.167 -1.483 -2.047", "H -1.252 -0.450 -2.322", "H -2.887 -1.521 -0.017", "H -0.960 -2.898 0.396", "H -2.241 -3.198 -1.619", "H 1.707 0.579 1.356", "H 0.615 -0.798 1.572", "H 3.482 -0.796 -0.722", "H 2.025 -2.668 -0.327", "H 3.437 -1.850 1.440"], "the reactants' complex": ["F -1.426 0.082 1.492", "Si 0.088 -0.616 1.477", "C 0.719 -0.392 -0.251", "Si 2.404 -1.103 -0.653", "C -0.184 -2.394 1.926", "Si -1.237 -3.427 0.768", "C 1.080 0.324 2.730", "Si 1.078 2.195 2.596", "O -2.341 1.507 -0.617", "O -0.432 2.982 -1.363", "O -2.131 -0.083 -2.566", "O 0.150 1.219 -3.408", "H -0.007 -0.838 -0.954", "H 0.754 0.687 -0.476", "H 3.454 -0.488 0.200", "H 2.431 -2.572 -0.434", "H 2.745 -0.836 -2.076", "H -0.629 -2.434 2.937", "H 0.809 -2.873 2.000", "H -0.620 -3.495 -0.581", "H -2.596 -2.843 0.625", "H -1.380 -4.813 1.284", "H 0.729 0.051 3.741", "H 2.125 -0.026 2.652", "H -0.272 2.741 2.888", "H 2.041 2.794 3.556", "H 1.461 2.630 1.226", "H -2.087 1.017 0.200", "H -2.335 0.818 -1.402", "H -1.555 2.158 -0.844", "H -0.090 2.422 -2.103", "H 0.291 3.028 -0.716", "H -1.329 0.302 -2.997", "H -2.844 -0.012 -3.220", "H 0.171 1.593 -4.303", "H 0.966 0.696 -3.334"], "saddle 1": ["F 0.650 1.482 -2.810", "Si -0.011 0.798 -1.490", "C -1.825 0.666 -1.768", "Si -2.406 -0.468 -3.152", "C 0.898 -0.769 -1.169", "Si 2.721 -0.705 -0.727", "C 0.337 2.165 -0.159", "Si 0.232 3.219 1.464", "O -1.966 -1.828 0.954", "O 1.346 -0.895 2.878", "O -0.643 0.385 1.559", "O 0.303 -3.187 1.644", "H -2.296 0.322 -0.831", "H -2.211 1.682 -1.968", "H -2.036 -1.875 -2.854", "H -3.882 -0.382 -3.289", "H -1.785 -0.080 -4.444", "H 0.368 -1.318 -0.374", "H 0.797 -1.375 -2.088", "H 3.245 -2.079 -0.534", "H 3.499 -0.044 -1.805", "H 2.924 0.061 0.530", "H 1.427 2.251 -0.321", "H -0.201 2.925 -0.759", "H 0.843 4.518 1.115", "H -1.188 3.379 1.829", "H 1.005 2.539 2.521", "H -1.204 -2.425 1.166", "H -2.149 -1.973 0.014", "H 2.249 -0.609 2.667", "H 1.281 -0.847 3.845", "H 0.116 -0.037 2.043", "H -0.176 1.249 0.639", "H -1.218 -0.381 1.256", "H 0.206 -3.904 2.288", "H 0.750 -2.459 2.132"], "intermediate 1": ["F -2.728 -1.367 -1.128", "Si -1.309 -1.033 -0.428", "C -1.428 0.540 0.500", "Si -2.081 2.088 -0.345", "C -0.682 -2.527 0.428", "Si -1.419 -2.937 2.114", "C -0.153 -0.746 -2.046", "Si 1.273 -0.382 -3.351", "O 2.010 -0.176 -0.048", "O 1.523 0.156 2.593", "O 1.818 2.545 -0.464", "O 0.968 2.806 2.140", "H -0.424 0.760 0.902", "H -2.075 0.336 1.373", "H -3.477 1.879 -0.803", "H -2.046 3.225 0.604", "H -1.238 2.416 -1.524", "H -0.830 -3.390 -0.244", "H 0.407 -2.403 0.565", "H -2.900 -3.005 2.039", "H -1.038 -1.888 3.093", "H -0.896 -4.245 2.576", "H -0.343 -1.777 -2.382", "H 0.617 -0.532 -1.256", "H 2.360 -1.331 -3.050", "H 1.664 1.024 -3.147", "H 0.664 -0.617 -4.674", "H 2.839 -0.664 -0.167", "H 1.846 -0.147 0.932", "H -0.823 0.040 -2.426", "H 0.710 -0.278 2.893", "H 1.295 1.118 2.535", "H 1.165 2.692 -1.165", "H 1.932 1.567 -0.421", "H 1.251 2.822 1.193", "H 1.553 3.432 2.592"], "held point 1": ["F -0.302 -1.106 -0.902", "Si 0.471 0.186 -0.314", "C 2.105 0.388 -1.127", "Si 2.317 -0.312 -2.860", "C 0.416 0.231 1.515", "Si 1.149 1.732 2.384", "C -0.693 1.657 -1.026", "Si -2.127 2.921 -1.480", "O -2.934 0.502 0.543", "O 1.906 -2.791 0.339", "O -0.387 -3.191 1.837", "O -2.744 -2.197 0.841", "H 2.854 -0.089 -0.470", "H 2.342 1.467 -1.149", "H 1.265 0.223 -3.762", "H 2.213 -1.792 -2.830", "H 3.647 0.068 -3.396", "H 0.974 -0.657 1.859", "H -0.629 0.110 1.844", "H 0.962 1.596 3.849", "H 0.474 2.972 1.924", "H 2.598 1.844 2.085", "H -0.023 2.425 -0.608", "H -1.477 1.150 -0.391", "H -1.497 3.922 -2.363", "H -3.170 2.144 -2.171", "H -2.587 3.508 -0.209", "H -2.926 0.895 1.428", "H -0.463 -4.146 1.982", "H -2.861 -0.475 0.696", "H 1.852 -3.075 -0.588", "H 2.680 -3.257 0.692", "H -0.508 1.344 -2.065", "H 0.422 -3.080 1.282", "H -3.428 -2.567 1.418", "H -1.889 -2.550 1.194"], "the products' complex": ["F -1.191 -2.364 2.228", "Si -0.737 -0.872 1.741", "C 0.556 -0.284 2.920", "Si 1.375 1.371 2.582", "C -2.267 0.148 1.633", "Si -3.650 -0.405 0.491", "C 1.445 1.665 -1.895", "Si -0.307 2.241 -1.599", "O -0.092 -1.059 0.231", "O 1.600 -1.806 -2.886", "O 2.482 -1.522 -0.283", "O -0.766 -1.713 -2.133", "H 0.103 -0.242 3.927", "H 1.352 -1.051 2.961", "H 0.372 2.466 2.567", "H 2.074 1.356 1.273", "H 2.374 1.669 3.641", "H -1.970 1.170 1.340", "H -2.686 0.221 2.654", "H -4.141 -1.754 0.872", "H -4.789 0.546 0.571", "H -3.188 -0.457 -0.919", "H 1.615 1.472 -2.967", "H 1.643 0.737 -1.340", "H -0.572 2.444 -0.151", "H -1.296 1.255 -2.110", "H -0.566 3.533 -2.292", "H 1.852 -1.036 -3.422", "H 0.886 -1.230 0.125", "H 0.223 -1.736 -2.541", "H -0.630 -1.430 -1.155", "H 2.885 -2.300 0.136", "H 3.058 -0.775 -0.049", "H 2.056 -1.686 -2.018", "H 2.164 2.429 -1.561", "H -1.268 -1.003 -2.574"]}, "run_times": ["search by a learned potential (OrbMol-v2) plus a model of solvation (36 atoms): 849 s on 32 vCPUs (AMD EPYC).", "convergence of saddles, with the descents to their ends, by B3LYP-D4 in C-PCM water, in PySCF, 3 runs (36 atoms): 1,023 to 2,914 s each on 16 vCPUs (AMD EPYC, Intel Xeon).", "relaxation of the lowest candidates by B3LYP-D4 in C-PCM water, in PySCF, 3 runs (36 atoms): 652 to 779 s each on 16 vCPUs (AMD EPYC, Intel Xeon).", "vibrations by B3LYP-D4 in C-PCM water, in PySCF, 5 runs (36 atoms): 932 to 1,117 s each on 32 vCPUs (AMD EPYC).", "def2-TZVPD single points in PySCF, in four functionals in SMD water, and in ωB97M-V also in C-PCM and a vacuum, 7 runs (36 atoms): 862 to 1,241 s each on 8 vCPUs (AMD EPYC, Intel Xeon).", "search by a learned potential (OrbMol-v2) plus a model of solvation, 3 runs (13 to 23 atoms): 70 to 310 s each on 16 vCPUs (AMD EPYC).", "relaxation of the lowest candidates by B3LYP-D4 in C-PCM water, in PySCF, 2 runs (18 to 23 atoms): 189 to 201 s each on 8 vCPUs (AMD EPYC, Intel Xeon).", "vibrations by B3LYP-D4 in C-PCM water, in PySCF, 2 runs (18 to 23 atoms): 247 to 598 s each on 16 vCPUs (AMD EPYC).", "relaxation of the lowest candidates by B3LYP-D4 in C-PCM water, in PySCF, 3 runs (3 to 13 atoms): 17 to 107 s each on 4 vCPUs (AMD EPYC, Intel Xeon).", "vibrations by B3LYP-D4 in C-PCM water, in PySCF, 3 runs (3 to 13 atoms): 7 to 149 s each on 4 vCPUs (AMD EPYC, Intel Xeon).", "search by a learned potential (OrbMol-v2) plus a model of solvation, 2 runs (3 to 8 atoms): 10 to 21 s each on 4 vCPUs (AMD EPYC, Intel Xeon).", "def2-TZVPD single points in PySCF, in four functionals in SMD water, and in ωB97M-V also in C-PCM and a vacuum, 5 runs (3 to 23 atoms): 18 to 514 s each on 4 vCPUs (AMD EPYC)."]}